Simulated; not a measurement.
{"formula": "SrThBr6", "space_group": "Pmma", "property": "point defect", "of": {"defect": "Y on Th's site"}, "method": {"name": "HSE06 supercell at one k-point, with the atoms held where r²SCAN+rVV10 left them after a search in PBEsol, and corrected for its size", "program": "VASP 6.6.1, with our DFT code for the band gap and the permittivities, and pydefect 0.10.1 for the correction", "known_error": "Only two deep acceptors' levels were checked, which were 0.06 and 0.13 eV deeper than measured; it binds localised holes less deeply than our study in r²SCAN, by up to 2 eV in the widest gaps."}, "notes": ["Charges from +1 to −1 were calculated, in a supercell of 48 atoms whose images lie 10.2 Å apart. There, at one mean-value k-point, away from Γ, VASP relaxed nine defect structures with PBEsol, and then, with r²SCAN+rVV10, the best at each charge that the defect held. A relaxation stops, often at its first step in the second functional, once it is predicted to gain under 4 meV more in the first or 8 meV in the second, and that gain is counted. One that runs out of steps may have up to 50 meV left. The size correction (after Kumagai and Oba) uses a static permittivity of 6.8 to 12.5 by axis.", "Only the nearest neighbours are listed, so longer bonds may be left out.", "The remaining notes are on the crystal's structure and ground state.", "The gap of a halide in r²SCAN+rVV10 is typically 25 to 35% too narrow, by our tests.", "With spin–orbit coupling a gap in r²SCAN+rVV10 is usually too narrow, so it needn't be nearer the real one than the gap without."], "caution": "Some of these results are doubtful; see the notes after them.", "values": {"host_band_gap_eV": 3.81, "stable_charges": [0, -1], "further_charges_may_be_stable": true, "transition_levels": [{"charges": "0/-1", "above_valence_band_eV": null, "below_conduction_band_eV": null}]}, "structure": {"cell": {"a": 9.215, "b": 4.387, "c": 11.785}, "sites": [["Sr", "2e", 0.25, 0, 0.2379], ["Th", "2f", 0.25, 0.5, 0.7657], ["Br", "2e", 0.25, 0, 0.592], ["Br", "2f", 0.25, 0.5, 0.0487], ["Br", "4i", 0.0672, 0, 0.8638], ["Br", "4j", 0.0491, 0.5, 0.3483]], "relaxed_in": "r²SCAN+rVV10", "starting_structure": "a calculated one from the Materials Project"}, "ground_state": {"method": "r²SCAN+rVV10", "program": "our DFT code", "energy_above_hull_meV_per_atom": 32, "magnetic_order": "none"}, "notes_on_the_results": {"notes": ["VASP then ran HSE06 on three of the defect's structures and on the perfect cell, with the atoms held. Those are the states that were stable in r²SCAN or might become so, and the hybrid hasn't tested any other charge. The valence-band top is the perfect cell's highest level, moved by r²SCAN's step from its k-point to the true top, and the gap of 3.8 eV is HSE06's by our DFT code. These values leave out spin–orbit coupling, which narrows the ground state's gap by 0.17 eV.", "As the Fermi level rises through the gap, the defect's charge goes from 0 to −1. (0/−1) isn't settled: at a charge of 0, the study in r²SCAN, with self-interaction taken out, traps its hole, and the hybrid binds it less than that study does, and by under 0.6 eV if at all, on a structure from that study. It isn't known whether the defect can turn positive.", "Counting from the valence-band top, the study from r²SCAN+rVV10's energies, in the same gap, has (0/−1) at 0.90 eV. That study's energy at a charge of 0 isn't plain r²SCAN's, whose self-interaction tends to spread a carrier. The trapped hole's energy is taken from its orbital, as calculated in the same structure without that carrier.", "At a charge of −1, it has 8 Br at 2.91 to 3.06 Å, where Th had 9 Br at 3.00 to 3.34 Å (of which 1 Br is now 3.98 Å away), and lies 0.3 Å off the site.", "With self-interaction taken out, the study in r²SCAN traps a hole 0.90 eV from the valence-band top, at a charge of 0. Methods can differ by half an eV or more on such a carrier, even on one structure.", "Much of the conduction-band bottom lies on Th, whose 5f levels r²SCAN+rVV10 misplaces, so the defect's levels are less sure than usual.", "These further numbers aren't settled. A state at a charge of 0 isn't counted, since a carrier is bound less than in r²SCAN with its self-interaction taken out. If it is counted, then by HSE06's own states, at 0 and −1, (0/−1) lies 0.43 eV above the valence-band top.", "No starting structure put a second hole into the first one's distortion, so a state with two may lie lower than any here, which would deepen its level or add one.", "HSE06 often makes so wide a gap too narrow, by a few tenths of an eV or, in the widest, by over 2 eV, so levels may lie further from one edge or both than is given, and one just inside the true gap may be missed."]}, "run_times": {"this_property": ["Our DFT code, r²SCAN single point, 2 runs (16 atoms): 13 s (24 k-points) and 20 s (84 k-points) on 4 vCPUs (AMD EPYC).", "Our DFT code, r²SCAN single point with band energies (16 atoms, 24 k-points, bands at 55 k-points): 13 s on 16 vCPUs (AMD EPYC).", "Our DFT code, r²SCAN single point with band energies (16 atoms, 24 k-points, bands at 14 k-points): 16 s on 4 vCPUs (AMD EPYC).", "Our DFT code, HSE06 single point with band energies (16 atoms, 30 k-points, bands at 1 k-point): 41 s on 32 vCPUs (AMD EPYC).", "Our DFT code, r²SCAN single point with band energies (16 atoms, 48 k-points, bands at 4 k-points): 24 s on 4 vCPUs (Intel Xeon).", "Our DFT code, r²SCAN DFPT Γ-point phonons, permittivity and Born charges with their ground state (16 atoms, 36 k-points, further k-points of its own for the field's response): 66 s on 16 vCPUs (Intel Xeon).", "pydefect, finite-size charge corrections, 19 runs: 2 to 3 s each on 4 vCPUs, summing to 39 s.", "Its runs, timed or not, include those on the perfect crystal, and the semilocal search for the defect's structures."]}}